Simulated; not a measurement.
{"material": "amorphous Be₀.₆Ge₀.₄O₁.₂N₀.₁₃ on InAs", "family": "amorphous insulators on silicon, germanium and other cubic channels", "design": {"channel": "InAs", "host": "Be", "guest": "Ge", "share": 0.4, "nitrogen": 0.1}, "what": "one periodic stack of amorphous Be₀.₆Ge₀.₄O₁.₂N₀.₁₃ and InAs(001), with two interfaces", "formula": "Be51In48As40Ge34N12O113", "method": "A stack is periodic, with two abrupt interfaces on InAs(001), and has no native oxide, interlayer, hydrogen or fixed charge. Both of the channel's faces end in In. The insulator has just enough extra anions to take the electrons of the faces' cut bonds. The insulator was melted and quenched between the faces by the learned potential PET-MAD, with every mass set to 25 u, under restraints that keep the channel whole, its back bonds free of anions, the anions apart and the film unpolarised. Then r²SCAN relaxed it for up to about eight steps at one k-point, with the channel's inner planes held, and lined up the two sides by the potentials at their atoms. The insulator's edges are medians over 6 cells of the glass alone, which PET-MAD quenched and r²SCAN relaxed. They are from PBE0 with 1/ε∞ of exact exchange, in one snapshot of PET-MAD's zero-point and 300 K vibrations. The channel's edges are HSE06's at r²SCAN's lattice, with the valence edge raised as spin–orbit coupling raises r²SCAN's. The code is our DFT code, but for the channel's lattice and spin–orbit shift and the glass's ε∞, which are VASP's.", "check_against_measurements": {"summary": "This method failed its check, against internal photoemission from one group on 12 channels and photoemission from seven groups on silicon. Between channels, a change in the insulator's conduction edge over the channel's valence edge was 0.68 eV off (root mean square), where 0.5 was allowed and predicting no change gives 0.70. A change of insulator was 0.69 eV off for electrons, against 0.64, and 0.87 for holes, against 0.92. Without silica, both were about twice as far off as predicting no change. Against internal photoemission, the conduction edges of insulators other than silica lay 0.5 eV too low on silicon, on average, and 0.5 eV too high on germanium. Barriers for holes were 0.7 eV too high on average, and Al₂O₃'s and HfO₂'s on silicon 0.9 to 2.3 eV too high. Nine of the alloy channels weren't compared, SiGe among them. The channel's gap, which the barrier for electrons subtracts, is unchecked, as are the density, the permittivity and the bonds.", "properties": {}}, "caveats": ["The potential feels no long-range field, and it sets where the ions near the interface end up, and so the interface's dipole. Melting eight pairs again in r²SCAN moved their mean barriers by up to 0.7 eV, and the standard errors leave that out.", "A stack has a gap if r²SCAN gives it over 0.3 eV at its one k-point. The others are averaged in, and the mean is unsound if they are the majority.", "By our own rule, a cell is partly crystallised if its cations' strongest Bragg peak is over half a perfect crystal's. Glassy ones have 0.15 to 0.4 of it, and some lie between.", "The hybrid's gaps of these glasses can miss those of real films by about 2 eV either way. Silica's is 9.9 eV against a measured 8.9 (Afanas'ev and Stesmans, 2000)."], "this_stack": {"electron_barrier_ev": 1.946, "hole_barrier_ev": 3.755, "r2scan_gap_at_one_k_point_ev": 1.26}, "mean_of_all_stacks": {"electron_barrier_ev": 2.622, "hole_barrier_ev": 3.079, "percent_with_a_gap": 80.0}, "partly_crystallised": false, "strongest_bragg_peak_of_the_cations": 0.136, "mean_atom_of_the_channel_faces": {"bonds_to_insulator_anions": 2.375, "bonds_to_insulator_cations": 0.125, "bonds_along_the_face": 0.0, "share_with_under_four_bonds": 0.0}, "largest_force_left_ev_angstrom": 0.494, "quench_ps": 15.0, "structure_from_learned_potential": {"lattice_angstrom": [[12.219, 0.0, 0.0], [0.0, 12.219, 0.0], [0.0, 0.0, 33.433]], "sites_fractional": [["In", 0.0254, 0.0463, 0.4502], ["In", 0.2647, 0.2533, 0.4631], ["In", 0.0074, 0.4878, 0.4483], ["In", 0.2341, 0.7425, 0.444], ["In", 0.5254, 0.0462, 0.463], ["In", 0.7558, 0.2741, 0.4626], ["In", 0.4849, 0.5033, 0.4697], ["In", 0.7487, 0.7392, 0.4587], ["As", 0.147, 0.3719, 0.4074], ["As", 0.3807, 0.13, 0.4139], ["As", 0.1218, 0.8912, 0.4074], ["As", 0.3874, 0.627, 0.4116], ["As", 0.6186, 0.3881, 0.4178], ["As", 0.8683, 0.1402, 0.4106], ["As", 0.6296, 0.8875, 0.4187], ["As", 0.8717, 0.6225, 0.4104], ["In", 0.0059, 0.2553, 0.3656], ["In", 0.2582, 0.0072, 0.3644], ["In", 0.9971, 0.7505, 0.3657], ["In", 0.258, 0.5077, 0.3645], ["In", 0.5049, 0.2583, 0.3675], ["In", 0.7538, 0.0023, 0.367], ["In", 0.5092, 0.7595, 0.3677], ["In", 0.7445, 0.4983, 0.3663], ["As", 0.125, 0.125, 0.3198], ["As", 0.375, 0.375, 0.3198], ["As", 0.125, 0.625, 0.3198], ["As", 0.375, 0.875, 0.3198], ["As", 0.625, 0.125, 0.3198], ["As", 0.875, 0.375, 0.3198], ["As", 0.625, 0.625, 0.3198], ["As", 0.875, 0.875, 0.3198], ["In", 0.0, 0.0, 0.2741], ["In", 0.25, 0.25, 0.2741], ["In", 0.0, 0.5, 0.2741], ["In", 0.25, 0.75, 0.2741], ["In", 0.5, 0.0, 0.2741], ["In", 0.75, 0.25, 0.2741], ["In", 0.5, 0.5, 0.2741], ["In", 0.75, 0.75, 0.2741], ["As", 0.125, 0.375, 0.2284], ["As", 0.375, 0.125, 0.2284], ["As", 0.125, 0.875, 0.2284], ["As", 0.375, 0.625, 0.2284], ["As", 0.625, 0.375, 0.2284], ["As", 0.875, 0.125, 0.2284], ["As", 0.625, 0.875, 0.2284], ["As", 0.875, 0.625, 0.2284], ["In", 0.0, 0.25, 0.1827], ["In", 0.25, 0.0, 0.1827], ["In", 0.0, 0.75, 0.1827], ["In", 0.25, 0.5, 0.1827], ["In", 0.5, 0.25, 0.1827], ["In", 0.75, 0.0, 0.1827], ["In", 0.5, 0.75, 0.1827], ["In", 0.75, 0.5, 0.1827], ["As", 0.125, 0.125, 0.1371], ["As", 0.375, 0.375, 0.1371], ["As", 0.125, 0.625, 0.1371], ["As", 0.375, 0.875, 0.1371], ["As", 0.625, 0.125, 0.1371], ["As", 0.875, 0.375, 0.1371], ["As", 0.625, 0.625, 0.1371], ["As", 0.875, 0.875, 0.1371], ["In", 0.9994, 0.9975, 0.0937], ["In", 0.2541, 0.2517, 0.0907], ["In", 0.0012, 0.4954, 0.0895], ["In", 0.2465, 0.7501, 0.0922], ["In", 0.4994, 0.0053, 0.0917], ["In", 0.749, 0.2555, 0.0905], ["In", 0.4982, 0.503, 0.0905], ["In", 0.7478, 0.75, 0.0898], ["As", 0.1322, 0.3718, 0.0428], ["As", 0.3816, 0.1321, 0.0438], ["As", 0.1163, 0.8682, 0.0468], ["As", 0.3662, 0.625, 0.0451], ["As", 0.625, 0.3886, 0.0425], ["As", 0.8635, 0.1085, 0.0523], ["As", 0.6184, 0.8785, 0.0463], ["As", 0.862, 0.611, 0.0425], ["In", 0.0173, 0.2064, 0.0132], ["In", 0.2492, 0.9961, 0.0058], ["In", 0.0101, 0.7197, 0.0044], ["In", 0.2434, 0.513, 0.9951], ["In", 0.5253, 0.2382, 0.9979], ["In", 0.7332, 0.992, 0.9937], ["In", 0.4549, 0.7891, 0.0055], ["In", 0.7316, 0.5138, 0.9847], ["Ge", 0.6122, 0.9081, 0.8587], ["Be", 0.6575, 0.5333, 0.785], ["N", 0.0176, 0.5886, 0.6787], ["Ge", 0.9257, 0.6374, 0.6284], ["O", 0.3933, 0.3571, 0.4877], ["O", 0.3235, 0.7147, 0.8563], ["Be", 0.4251, 0.2253, 0.6958], ["O", 0.6236, 0.0065, 0.7023], ["O", 0.6797, 0.2202, 0.6662], ["O", 0.7036, 0.8619, 0.6079], ["O", 0.9983, 0.1926, 0.7915], ["Be", 0.3383, 0.1118, 0.757], ["O", 0.2018, 0.4785, 0.5663], ["O", 0.8339, 0.7125, 0.8741], ["O", 0.4999, 0.3208, 0.9449], ["Ge", 0.5346, 0.4929, 0.5865], ["O", 0.1986, 0.3204, 0.7661], ["Be", 0.8946, 0.1389, 0.7093], ["N", 0.9029, 0.3607, 0.4819], ["O", 0.4221, 0.908, 0.6835], ["Be", 0.4505, 0.4284, 0.9298], ["Be", 0.1118, 0.6637, 0.5004], ["Be", 0.4813, 0.0094, 0.7085], ["Ge", 0.7022, 0.2962, 0.5749], ["Be", 0.4888, 0.7907, 0.6991], ["O", 0.6148, 0.4605, 0.8223], ["Be", 0.9205, 0.525, 0.7096], ["O", 0.8182, 0.288, 0.6077], ["O", 0.3229, 0.479, 0.8497], ["Ge", 0.9425, 0.9035, 0.7401], ["Be", 0.9166, 0.406, 0.8352], ["Be", 0.3342, 0.6605, 0.5254], ["Ge", 0.8301, 0.3458, 0.753], ["Be", 0.5591, 0.7019, 0.5191], ["Be", 0.8342, 0.8334, 0.8647], ["Be", 0.8431, 0.4324, 0.5226], ["O", 0.7457, 0.633, 0.8002], ["O", 0.5511, 0.8435, 0.7472], ["O", 0.2385, 0.5097, 0.6466], ["O", 0.8105, 0.2027, 0.7405], ["Ge", 0.3092, 0.9934, 0.5336], ["Ge", 0.445, 0.8956, 0.7813], ["Ge", 0.3649, 0.5999, 0.8261], ["O", 0.0646, 0.175, 0.9084], ["Be", 0.5544, 0.5165, 0.8593], ["Be", 0.7189, 0.7491, 0.6827], ["Be", 0.0625, 0.9308, 0.8773], ["Be", 0.6483, 0.0792, 0.602], ["O", 0.3908, 0.4367, 0.5768], ["Ge", 0.2431, 0.4767, 0.8949], ["O", 0.8098, 0.5883, 0.7206], ["O", 0.7569, 0.9882, 0.5272], ["Be", 0.6038, 0.354, 0.9142], ["Ge", 0.0891, 0.7242, 0.7757], ["O", 0.8289, 0.3203, 0.8087], ["O", 0.9027, 0.9391, 0.7925], ["Ge", 0.9394, 0.906, 0.9355], ["O", 0.023, 0.3714, 0.6341], ["O", 0.5752, 0.5198, 0.5377], ["O", 0.9332, 0.4272, 0.5615], ["O", 0.129, 0.2593, 0.6957], ["Be", 0.7335, 0.5486, 0.644], ["O", 0.209, 0.9815, 0.7098], ["O", 0.0952, 0.1963, 0.4705], ["Be", 0.8886, 0.197, 0.8112], ["Be", 0.8166, 0.623, 0.8419], ["Ge", 0.7666, 0.2435, 0.9623], ["Ge", 0.6744, 0.9186, 0.7394], ["Ge", 0.0962, 0.7283, 0.6848], ["O", 0.0489, 0.5687, 0.6027], ["Be", 0.4812, 0.7518, 0.8578], ["N", 0.4918, 0.8718, 0.8313], ["Be", 0.575, 0.8863, 0.6114], ["O", 0.2385, 0.0632, 0.7845], ["N", 0.6021, 0.371, 0.6058], ["O", 0.4528, 0.5761, 0.6219], ["O", 0.6717, 0.4707, 0.6764], ["O", 0.614, 0.6408, 0.4816], ["Ge", 0.0959, 0.4944, 0.6456], ["Ge", 0.6472, 0.7506, 0.9381], ["Be", 0.1057, 0.9278, 0.521], ["O", 0.8595, 0.78, 0.5092], ["Be", 0.6816, 0.5139, 0.7212], ["Ge", 0.604, 0.3474, 0.6601], ["Be", 0.7103, 0.1491, 0.7666], ["O", 0.5433, 0.6935, 0.9657], ["N", 0.3166, 0.8314, 0.7702], ["Ge", 0.3094, 0.5482, 0.6018], ["Be", 0.9056, 0.4814, 0.8923], ["O", 0.7158, 0.8717, 0.9465], ["O", 0.4346, 0.0349, 0.5158], ["Be", 0.204, 0.0642, 0.6113], ["O", 0.3328, 0.2019, 0.7257], ["Be", 0.0213, 0.9455, 0.8091], ["O", 0.9119, 0.9171, 0.8839], ["O", 0.1038, 0.6352, 0.4569], ["O", 0.9404, 0.765, 0.9475], ["O", 0.2077, 0.9611, 0.4977], ["O", 0.0955, 0.4228, 0.5053], ["N", 0.6687, 0.1509, 0.9803], ["O", 0.133, 0.1075, 0.981], ["O", 0.7075, 0.0203, 0.7748], ["Ge", 0.1745, 0.7003, 0.8632], ["Be", 0.3163, 0.7102, 0.7448], ["Be", 0.612, 0.1154, 0.6775], ["O", 0.9858, 0.7995, 0.7066], ["Be", 0.4738, 0.6163, 0.7429], ["N", 0.1513, 0.5902, 0.8969], ["Ge", 0.0209, 0.2884, 0.5038], ["O", 0.6661, 0.7147, 0.5445], ["O", 0.7137, 0.4272, 0.7556], ["Be", 0.0609, 0.5865, 0.9326], ["O", 0.0823, 0.0106, 0.8404], ["Be", 0.1617, 0.1997, 0.561], ["O", 0.2981, 0.6778, 0.5778], ["O", 0.8491, 0.5052, 0.6298], ["Be", 0.8663, 0.6706, 0.9198], ["O", 0.2227, 0.7248, 0.5109], ["Ge", 0.0981, 0.2981, 0.7996], ["Be", 0.7989, 0.9556, 0.6091], ["O", 0.4436, 0.7296, 0.5281], ["Ge", 0.815, 0.6888, 0.7584], ["O", 0.5942, 0.7471, 0.674], ["N", 0.0818, 0.8772, 0.7726], ["O", 0.7446, 0.6405, 0.94], ["O", 0.1106, 0.8462, 0.558], ["Ge", 0.058, 0.4974, 0.5516], ["O", 0.371, 0.6082, 0.7746], ["O", 0.7934, 0.6926, 0.6507], ["O", 0.5473, 0.01, 0.6154], ["O", 0.8959, 0.992, 0.9726], ["O", 0.0393, 0.2209, 0.5483], ["Ge", 0.7249, 0.7229, 0.5922], ["O", 0.8094, 0.1117, 0.832], ["Ge", 0.6635, 0.3239, 0.8227], ["O", 0.7432, 0.8895, 0.8373], ["O", 0.8629, 0.6846, 0.5806], ["Ge", 0.3109, 0.4086, 0.5298], ["O", 0.7384, 0.3499, 0.5295], ["Be", 0.8873, 0.6582, 0.5316], ["O", 0.6452, 0.6083, 0.6131], ["Ge", 0.0587, 0.2349, 0.6532], ["O", 0.2458, 0.278, 0.5316], ["Ge", 0.27, 0.9198, 0.6676], ["O", 0.1675, 0.2157, 0.8388], ["Be", 0.1576, 0.0963, 0.8217], ["N", 0.7804, 0.8165, 0.7292], ["O", 0.1707, 0.6891, 0.7329], ["O", 0.5419, 0.4643, 0.8995], ["O", 0.076, 0.9606, 0.9244], ["O", 0.1297, 0.963, 0.6302], ["Ge", 0.2163, 0.9331, 0.7594], ["O", 0.0283, 0.4116, 0.8152], ["O", 0.0954, 0.8128, 0.866], ["N", 0.6515, 0.2747, 0.8725], ["O", 0.4387, 0.0281, 0.7549], ["O", 0.9492, 0.6866, 0.7783], ["Be", 0.7938, 0.9884, 0.8103], ["O", 0.181, 0.3529, 0.9027], ["O", 0.0218, 0.7597, 0.6331], ["O", 0.1564, 0.6521, 0.8128], ["O", 0.2284, 0.0809, 0.5643], ["O", 0.6277, 0.0364, 0.8819], ["O", 0.6568, 0.1592, 0.5656], ["O", 0.3226, 0.8732, 0.5636], ["O", 0.9326, 0.3559, 0.8836], ["O", 0.6326, 0.2282, 0.7864], ["Ge", 0.719, 0.1448, 0.8737], ["O", 0.3172, 0.0252, 0.6347], ["O", 0.3427, 0.5426, 0.5089], ["Ge", 0.0395, 0.8813, 0.6029], ["Be", 0.8991, 0.3965, 0.607], ["O", 0.502, 0.6267, 0.8439], ["O", 0.0197, 0.6243, 0.5288], ["O", 0.3526, 0.8932, 0.9778], ["O", 0.1069, 0.6013, 0.9757], ["O", 0.4808, 0.1168, 0.6781], ["O", 0.2224, 0.782, 0.6648], ["O", 0.5914, 0.5769, 0.7472], ["Be", 0.4436, 0.0338, 0.6419], ["O", 0.9921, 0.9652, 0.5056], ["Ge", 0.8757, 0.9131, 0.5322], ["O", 0.714, 0.3731, 0.9445], ["Be", 0.2266, 0.7859, 0.5548], ["O", 0.1423, 0.1819, 0.6157], ["Be", 0.0928, 0.078, 0.9395], ["O", 0.5816, 0.7883, 0.8898], ["Be", 0.4144, 0.7809, 0.5705], ["Be", 0.8087, 0.1857, 0.6386], ["Be", 0.1484, 0.2504, 0.8823], ["O", 0.4817, 0.3325, 0.6846], ["O", 0.5012, 0.7866, 0.6053], ["Be", 0.5359, 0.6868, 0.6335], ["O", 0.8194, 0.1656, 0.9129], ["O", 0.7596, 0.0673, 0.6246], ["O", 0.8556, 0.5095, 0.8516], ["O", 0.9188, 0.0209, 0.7147], ["Be", 0.2191, 0.2624, 0.7271], ["O", 0.9381, 0.5613, 0.9246], ["O", 0.6548, 0.1432, 0.4853], ["Be", 0.683, 0.5871, 0.5208], ["N", 0.9118, 0.279, 0.9691], ["O", 0.4149, 0.6965, 0.7143], ["Be", 0.694, 0.0954, 0.525], ["O", 0.3339, 0.4814, 0.9385], ["N", 0.9093, 0.9251, 0.5853], ["O", 0.93, 0.407, 0.725], ["O", 0.922, 0.1884, 0.6663], ["Ge", 0.9462, 0.2517, 0.918], ["O", 0.8071, 0.5604, 0.5173]]}, "structure_after_r2scan": {"lattice_angstrom": [[12.219, 0.0, 0.0], [0.0, 12.219, 0.0], [0.0, 0.0, 33.433]], "sites_fractional": [["In", 0.0199, 0.034, 0.4495], ["In", 0.258, 0.2443, 0.4606], ["In", 0.0001, 0.4778, 0.4478], ["In", 0.2283, 0.7324, 0.4442], ["In", 0.5157, 0.0347, 0.4617], ["In", 0.7495, 0.2622, 0.4607], ["In", 0.4772, 0.4917, 0.4696], ["In", 0.7379, 0.7259, 0.4566], ["As", 0.1423, 0.3657, 0.4068], ["As", 0.376, 0.1229, 0.4123], ["As", 0.1187, 0.8825, 0.407], ["As", 0.3844, 0.6204, 0.4121], ["As", 0.6136, 0.3813, 0.4176], ["As", 0.8639, 0.1307, 0.4104], ["As", 0.6231, 0.8792, 0.4184], ["As", 0.867, 0.6145, 0.4096], ["In", 0.0001, 0.249, 0.3657], ["In", 0.2526, 0.0014, 0.3642], ["In", 0.9924, 0.7448, 0.3656], ["In", 0.254, 0.5037, 0.3648], ["In", 0.5011, 0.2535, 0.3675], ["In", 0.7473, 0.9955, 0.3668], ["In", 0.5038, 0.7538, 0.3675], ["In", 0.739, 0.4922, 0.3661], ["As", 0.125, 0.125, 0.3198], ["As", 0.375, 0.375, 0.3198], ["As", 0.125, 0.625, 0.3198], ["As", 0.375, 0.875, 0.3198], ["As", 0.625, 0.125, 0.3198], ["As", 0.875, 0.375, 0.3198], ["As", 0.625, 0.625, 0.3198], ["As", 0.875, 0.875, 0.3198], ["In", 0.0, 0.0, 0.2741], ["In", 0.25, 0.25, 0.2741], ["In", 0.0, 0.5, 0.2741], ["In", 0.25, 0.75, 0.2741], ["In", 0.5, 0.0, 0.2741], ["In", 0.75, 0.25, 0.2741], ["In", 0.5, 0.5, 0.2741], ["In", 0.75, 0.75, 0.2741], ["As", 0.125, 0.375, 0.2284], ["As", 0.375, 0.125, 0.2284], ["As", 0.125, 0.875, 0.2284], ["As", 0.375, 0.625, 0.2284], ["As", 0.625, 0.375, 0.2284], ["As", 0.875, 0.125, 0.2284], ["As", 0.625, 0.875, 0.2284], ["As", 0.875, 0.625, 0.2284], ["In", 0.0, 0.25, 0.1827], ["In", 0.25, 0.0, 0.1827], ["In", 0.0, 0.75, 0.1827], ["In", 0.25, 0.5, 0.1827], ["In", 0.5, 0.25, 0.1827], ["In", 0.75, 0.0, 0.1827], ["In", 0.5, 0.75, 0.1827], ["In", 0.75, 0.5, 0.1827], ["As", 0.125, 0.125, 0.1371], ["As", 0.375, 0.375, 0.1371], ["As", 0.125, 0.625, 0.1371], ["As", 0.375, 0.875, 0.1371], ["As", 0.625, 0.125, 0.1371], ["As", 0.875, 0.375, 0.1371], ["As", 0.625, 0.625, 0.1371], ["As", 0.875, 0.875, 0.1371], ["In", 0.9985, 0.9978, 0.0934], ["In", 0.2527, 0.2526, 0.0906], ["In", 0.0014, 0.4943, 0.0892], ["In", 0.2458, 0.7501, 0.0919], ["In", 0.4994, 0.0043, 0.0913], ["In", 0.749, 0.2556, 0.0904], ["In", 0.4986, 0.5028, 0.0902], ["In", 0.7472, 0.7502, 0.0898], ["As", 0.1306, 0.3699, 0.0414], ["As", 0.3794, 0.1313, 0.0437], ["As", 0.116, 0.8687, 0.0459], ["As", 0.3657, 0.6255, 0.0442], ["As", 0.6269, 0.389, 0.042], ["As", 0.8608, 0.1078, 0.0513], ["As", 0.6176, 0.8766, 0.0455], ["As", 0.8612, 0.61, 0.0424], ["In", 0.0162, 0.2036, 0.0117], ["In", 0.248, 0.9961, 0.0046], ["In", 0.0083, 0.7201, 0.004], ["In", 0.2395, 0.5146, 0.9948], ["In", 0.5232, 0.2382, 0.9985], ["In", 0.7326, 0.9933, 0.9939], ["In", 0.4502, 0.7915, 0.0048], ["In", 0.7384, 0.5103, 0.9841], ["Ge", 0.6073, 0.9082, 0.8575], ["Be", 0.6469, 0.5225, 0.784], ["N", 0.0013, 0.5826, 0.6757], ["Ge", 0.9137, 0.6255, 0.625], ["O", 0.3868, 0.3436, 0.4868], ["O", 0.2929, 0.7062, 0.8542], ["Be", 0.4084, 0.2031, 0.6928], ["O", 0.6142, 0.9905, 0.7015], ["O", 0.6624, 0.2016, 0.6646], ["O", 0.6874, 0.8501, 0.6032], ["O", 0.9917, 0.1853, 0.7901], ["Be", 0.3265, 0.092, 0.7547], ["O", 0.1939, 0.4631, 0.5659], ["O", 0.8269, 0.7071, 0.8727], ["O", 0.4953, 0.3193, 0.9451], ["Ge", 0.5247, 0.4811, 0.5848], ["O", 0.1923, 0.3078, 0.7641], ["Be", 0.8865, 0.1326, 0.7088], ["N", 0.8971, 0.3477, 0.4806], ["O", 0.4187, 0.8821, 0.6852], ["Be", 0.4433, 0.4252, 0.9295], ["Be", 0.1032, 0.6492, 0.499], ["Be", 0.4735, 0.9881, 0.7068], ["Ge", 0.6959, 0.2818, 0.5733], ["Be", 0.4868, 0.7648, 0.6998], ["O", 0.6049, 0.4552, 0.8222], ["Be", 0.9, 0.5299, 0.7062], ["O", 0.8113, 0.2699, 0.6059], ["O", 0.3158, 0.4718, 0.8504], ["Ge", 0.9299, 0.8938, 0.7398], ["Be", 0.9157, 0.3997, 0.8346], ["Be", 0.324, 0.6447, 0.5252], ["Ge", 0.8222, 0.3434, 0.7526], ["Be", 0.5508, 0.6928, 0.5184], ["Be", 0.8263, 0.8291, 0.8641], ["Be", 0.8353, 0.4173, 0.5209], ["O", 0.7366, 0.624, 0.7991], ["O", 0.5497, 0.8285, 0.7479], ["O", 0.2248, 0.4962, 0.646], ["O", 0.8024, 0.2016, 0.7391], ["Ge", 0.2998, 0.9778, 0.5329], ["Ge", 0.4388, 0.8811, 0.7804], ["Ge", 0.3498, 0.5961, 0.8275], ["O", 0.0579, 0.1645, 0.9062], ["Be", 0.5432, 0.5115, 0.8589], ["Be", 0.7151, 0.6928, 0.6812], ["Be", 0.0523, 0.9195, 0.8765], ["Be", 0.6387, 0.064, 0.5997], ["O", 0.3841, 0.4205, 0.5762], ["Ge", 0.2326, 0.4678, 0.8947], ["O", 0.7759, 0.6005, 0.7125], ["O", 0.7449, 0.9763, 0.5236], ["Be", 0.5987, 0.352, 0.9149], ["Ge", 0.0759, 0.7051, 0.7713], ["O", 0.8255, 0.3173, 0.8074], ["O", 0.8992, 0.9318, 0.7938], ["Ge", 0.9312, 0.9001, 0.9351], ["O", 0.0134, 0.3571, 0.6343], ["O", 0.568, 0.4998, 0.5357], ["O", 0.9246, 0.4109, 0.5602], ["O", 0.1102, 0.2377, 0.6971], ["Be", 0.7065, 0.4907, 0.6339], ["O", 0.2056, 0.9606, 0.7091], ["O", 0.0902, 0.1849, 0.4685], ["Be", 0.883, 0.1936, 0.8103], ["Be", 0.8091, 0.6161, 0.8415], ["Ge", 0.7638, 0.2422, 0.9618], ["Ge", 0.6697, 0.9111, 0.7403], ["Ge", 0.0832, 0.7226, 0.6805], ["O", 0.0361, 0.5515, 0.6011], ["Be", 0.4962, 0.7454, 0.8563], ["N", 0.4889, 0.8629, 0.8303], ["Be", 0.5615, 0.8715, 0.6087], ["O", 0.2281, 0.0464, 0.7827], ["N", 0.608, 0.369, 0.6062], ["O", 0.4431, 0.5598, 0.6216], ["O", 0.654, 0.447, 0.6763], ["O", 0.6038, 0.6303, 0.481], ["Ge", 0.0817, 0.483, 0.6455], ["Ge", 0.6445, 0.7525, 0.9385], ["Be", 0.0937, 0.9128, 0.5193], ["O", 0.8474, 0.7646, 0.5066], ["Be", 0.6577, 0.4997, 0.7193], ["Ge", 0.5865, 0.3255, 0.6593], ["Be", 0.7033, 0.1461, 0.7658], ["O", 0.5345, 0.6991, 0.9632], ["N", 0.3103, 0.8163, 0.7695], ["Ge", 0.2976, 0.5314, 0.6011], ["Be", 0.8992, 0.4745, 0.8918], ["O", 0.716, 0.8727, 0.9457], ["O", 0.426, 0.0151, 0.5144], ["Be", 0.1909, 0.0466, 0.611], ["O", 0.3184, 0.1813, 0.7232], ["Be", 0.0174, 0.9217, 0.8105], ["O", 0.9019, 0.9138, 0.8837], ["O", 0.0971, 0.625, 0.4553], ["O", 0.9354, 0.7587, 0.9462], ["O", 0.197, 0.9479, 0.4972], ["O", 0.0905, 0.4081, 0.5046], ["N", 0.6641, 0.1492, 0.9783], ["O", 0.1289, 0.1027, 0.9785], ["O", 0.7009, 0.0175, 0.7744], ["Ge", 0.1477, 0.6838, 0.8601], ["Be", 0.3053, 0.6959, 0.7442], ["Be", 0.6001, 0.0961, 0.676], ["O", 0.9822, 0.8062, 0.7011], ["Be", 0.4561, 0.5982, 0.7443], ["N", 0.132, 0.575, 0.8952], ["Ge", 0.0152, 0.2749, 0.5024], ["O", 0.656, 0.6962, 0.5447], ["O", 0.7061, 0.4253, 0.7548], ["Be", 0.0486, 0.578, 0.9331], ["O", 0.0795, 0.9953, 0.8394], ["Be", 0.1581, 0.1852, 0.5591], ["O", 0.289, 0.6619, 0.5777], ["O", 0.8338, 0.4879, 0.6281], ["Be", 0.858, 0.6656, 0.9197], ["O", 0.2137, 0.7092, 0.5107], ["Ge", 0.0943, 0.2868, 0.7987], ["Be", 0.785, 0.9374, 0.607], ["O", 0.4345, 0.7122, 0.5289], ["Ge", 0.8004, 0.6832, 0.7574], ["O", 0.5887, 0.7151, 0.6749], ["N", 0.0706, 0.8573, 0.7716], ["O", 0.7384, 0.6407, 0.9401], ["O", 0.0983, 0.8318, 0.556], ["Ge", 0.0496, 0.4819, 0.5505], ["O", 0.3563, 0.5951, 0.7758], ["O", 0.793, 0.7008, 0.6443], ["O", 0.5348, 0.997, 0.6122], ["O", 0.8953, 0.9896, 0.972], ["O", 0.0348, 0.2053, 0.5466], ["Ge", 0.7185, 0.7087, 0.5921], ["O", 0.8039, 0.1092, 0.8313], ["Ge", 0.6534, 0.3189, 0.8232], ["O", 0.7372, 0.8864, 0.8362], ["O", 0.8535, 0.6659, 0.5768], ["Ge", 0.3038, 0.3928, 0.5291], ["O", 0.7327, 0.3335, 0.5279], ["Be", 0.8764, 0.6419, 0.5288], ["O", 0.637, 0.5891, 0.6122], ["Ge", 0.05, 0.219, 0.6521], ["O", 0.2416, 0.262, 0.5316], ["Ge", 0.2751, 0.8966, 0.6695], ["O", 0.1637, 0.2021, 0.8373], ["Be", 0.1514, 0.0825, 0.8206], ["N", 0.7845, 0.818, 0.7349], ["O", 0.1616, 0.6798, 0.7291], ["O", 0.535, 0.4604, 0.8991], ["O", 0.0706, 0.9493, 0.923], ["O", 0.1072, 0.9567, 0.6275], ["Ge", 0.2055, 0.9142, 0.7592], ["O", 0.0283, 0.4013, 0.8153], ["O", 0.0684, 0.7984, 0.8608], ["N", 0.6455, 0.2702, 0.8727], ["O", 0.4303, 0.012, 0.7531], ["O", 0.9401, 0.655, 0.7657], ["Be", 0.7909, 0.9848, 0.8099], ["O", 0.1764, 0.3405, 0.9016], ["O", 0.0151, 0.7452, 0.6289], ["O", 0.1304, 0.6312, 0.8101], ["O", 0.2235, 0.0671, 0.5644], ["O", 0.621, 0.0351, 0.881], ["O", 0.6458, 0.1467, 0.5643], ["O", 0.3113, 0.8568, 0.5629], ["O", 0.9262, 0.3492, 0.8825], ["O", 0.626, 0.226, 0.7857], ["Ge", 0.7159, 0.1417, 0.8737], ["O", 0.3068, 0.0015, 0.6344], ["O", 0.3324, 0.5275, 0.5085], ["Ge", 0.0253, 0.8706, 0.6002], ["Be", 0.8906, 0.3808, 0.6057], ["O", 0.4881, 0.6226, 0.8449], ["O", 0.0097, 0.6064, 0.5261], ["O", 0.3515, 0.8956, 0.9754], ["O", 0.1005, 0.5984, 0.9749], ["O", 0.4679, 0.0956, 0.676], ["O", 0.2136, 0.7685, 0.6606], ["O", 0.5733, 0.5606, 0.7476], ["Be", 0.4317, 0.0268, 0.637], ["O", 0.9806, 0.9498, 0.5037], ["Ge", 0.862, 0.898, 0.5295], ["O", 0.7114, 0.3711, 0.9435], ["Be", 0.2142, 0.7725, 0.5537], ["O", 0.1387, 0.1709, 0.6157], ["Be", 0.0868, 0.0679, 0.9379], ["O", 0.5865, 0.7858, 0.8882], ["Be", 0.4011, 0.7622, 0.5714], ["Be", 0.8059, 0.1653, 0.6351], ["Be", 0.144, 0.2383, 0.8808], ["O", 0.4591, 0.3108, 0.6796], ["O", 0.4887, 0.7698, 0.6064], ["Be", 0.5269, 0.6672, 0.6332], ["O", 0.8159, 0.1601, 0.9124], ["O", 0.7494, 0.0513, 0.6224], ["O", 0.8553, 0.5052, 0.8502], ["O", 0.9049, 0.0155, 0.7168], ["Be", 0.2062, 0.2442, 0.7259], ["O", 0.9249, 0.5527, 0.9256], ["O", 0.6429, 0.1343, 0.4836], ["Be", 0.6729, 0.5736, 0.5199], ["N", 0.9099, 0.2769, 0.9677], ["O", 0.404, 0.678, 0.7145], ["Be", 0.6824, 0.0842, 0.5227], ["O", 0.3254, 0.4766, 0.9374], ["N", 0.8934, 0.9072, 0.5825], ["O", 0.913, 0.4148, 0.7236], ["O", 0.9122, 0.1727, 0.6643], ["Ge", 0.9428, 0.2451, 0.9169], ["O", 0.7964, 0.5438, 0.5148]]}, "definitions": "The barrier for holes is the channel's valence edge less the insulator's, and that for electrons is the insulator's conduction edge less the channel's. By our own rule, the glass's valence edge passes over one filled level for every 20 anions, which in oxides usually puts it 0.2 to 0.7 eV under the highest, and with nitrogen can put it further. Its conduction edge passes over up to as many empty levels that are spread over fewer than ten atoms.", "run_times": ["r²SCAN and HSE06 on the channel's crystal in our DFT code (8 atoms): 52 s on 16 vCPUs (AMD EPYC).", "melt, quench and vibrations of the glass with PET-MAD, 6 runs (133 atoms): 1,301 to 3,089 s each on 4 vCPUs (AMD EPYC, Intel Xeon).", "r²SCAN relaxation of the glass in our DFT code, 6 runs (133 atoms): 210 to 521 s each on 16 vCPUs (AMD EPYC, Intel Xeon).", "levels of the glass in our DFT code, once with HSE06 and twice with dielectric-dependent PBE0, 6 runs (133 atoms): 269 to 486 s each on 16 vCPUs (AMD EPYC, Intel Xeon).", "melt and quench of the insulator on the channel with PET-MAD, 10 runs (298 atoms): 1,606 to 2,785 s each on 16 vCPUs (AMD EPYC).", "r²SCAN relaxation of the stack in our DFT code, 10 runs (298 atoms): 265 to 815 s each on 16 vCPUs (AMD EPYC, Intel Xeon)."]}